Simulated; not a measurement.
{"formula": "MgAl2VO6", "space_group": "P1", "property": "phonon spectrum", "method": {"name": "harmonic phonons by finite displacements in r²SCAN+U", "program": "The DFT code for the forces and phonopy 4.13 for the interpolation, with our own scripts for the force constants and sums", "known_error": "In our tests of r²SCAN on magnetic insulators, mostly with a U, the highest optical frequency at Γ, without any longitudinal shift, was typically 1% from the measured one and at worst 35% (17 crystals), and the entropy, which lacks the spins' part, up to 22% too low (4)."}, "notes": ["The force constants are from frozen waves at 8 distinct wavevectors, on a superlattice that is at least 9 Å across.", "The LO–TO splitting is from Born charges and ε∞ found by perturbation theory with PBEsol+U, on the crystal as relaxed in PBEsol+U, with a U of 2.4 eV on V, so the longitudinal modes and the highest frequency are less sure than the rest.", "The optical frequencies at Γ are without the shift of the longitudinal modes.", "On a superlattice under 10 Å across the displacements may be off by 5% or more, since it has few of the long waves on which they rest.", "The sums over the modes are given whether or not the crystal survives to each temperature, and leave out anharmonicity, thermal expansion and the spins' part.", "An instability between the calculated wavevectors could be missed, as could a weak one to a uniform strain.", "The Debye temperature is that of a Debye spectrum with the same mean frequency, and can lie far from the usual one, which rests on the sound waves.", "The dispersion's lines are in the reciprocal axes of the conventional cell, and run from Γ up to the wave that doubles the primitive cell. A point with * is interpolated, which is least sure for the lowest branches, and can make a real mode imaginary. At ζ = 0 the longitudinal modes have their shift for that direction. On a superlattice under 10 Å across, a low mode with * can be off by half or more, as one was in our test of HfVGe.", "Wavevectors q are in the reciprocal axes of the conventional cell.", "The remaining notes are on the crystal's structure and ground state.", "r²SCAN+U can choose the wrong magnetic order, or give one to a crystal that really has none.", "A U can give moments to a compound with one d electron that really has none, as it does the metal SrVO₃, and VO₂, whose ions really pair."], "values": {"has_imaginary_modes": false, "highest_frequency_cm-1": 837, "optical_frequencies_at_gamma_cm-1": [241, 284, 295, 303, 318, 340, 351, 369, 379, 397, 409, 426, 436, 463, 476, 483, 508, 530, 539, 546, 577, 598, 626, 683, 690, 710, 733], "highest_longitudinal_frequency_at_gamma_cm-1": 837, "frequencies_at_zone_boundary_cm-1": {"q = (1/2, 1/2, 1/2)": [156, 206, 215, 241, 257, 280, 293, 320, 340, 346, 350, 369, 377, 386, 435, 448, 454, 477, 494, 515, 548, 569, 585, 607, 643, 646, 693, 712, 741, 765], "q = (1/2, 0, 0)": [159, 188, 205, 219, 254, 263, 299, 320, 330, 362, 380, 383, 403, 414, 421, 441, 463, 470, 478, 515, 526, 542, 576, 597, 613, 632, 697, 706, 778, 792], "q = (0, 1/2, 1/2)": [161, 181, 202, 218, 254, 265, 301, 320, 339, 346, 373, 383, 399, 406, 423, 449, 460, 485, 502, 512, 524, 561, 581, 590, 622, 637, 700, 729, 749, 767], "q = (1/2, 1/2, 0)": [163, 175, 206, 211, 242, 269, 291, 327, 331, 351, 379, 386, 410, 415, 431, 451, 467, 481, 490, 506, 535, 550, 569, 577, 618, 640, 692, 709, 747, 817], "q = (0, 0, 1/2)": [166, 167, 200, 206, 257, 267, 311, 330, 334, 369, 383, 396, 419, 429, 432, 443, 463, 477, 489, 508, 535, 542, 559, 616, 638, 657, 662, 696, 757, 798], "q = (0, 1/2, 0)": [170, 202, 226, 247, 260, 278, 295, 305, 319, 332, 347, 358, 391, 420, 424, 441, 466, 476, 484, 530, 541, 573, 576, 602, 644, 653, 694, 701, 736, 770], "q = (1/2, 0, 1/2)": [182, 203, 219, 244, 255, 273, 302, 314, 326, 339, 359, 382, 388, 399, 425, 445, 468, 478, 489, 511, 536, 564, 584, 628, 636, 648, 685, 710, 721, 796]}, "dispersion_cm-1": {"(ζ, 0, 0)": {"ζ = 0": [0, 0, 0, 245, 285, 301, 306, 323, 349, 361, 369, 380, 399, 409, 433, 446, 464, 476, 484, 511, 531, 542, 577, 594, 623, 682, 690, 710, 731, 811], "ζ = 1/4*": [97, 109, 197, 231, 270, 281, 293, 312, 322, 355, 364, 395, 400, 419, 430, 453, 467, 480, 486, 500, 524, 548, 561, 604, 617, 660, 693, 710, 750, 807], "ζ = 1/2": [159, 188, 205, 219, 254, 263, 299, 320, 330, 362, 380, 383, 403, 414, 421, 441, 463, 470, 478, 515, 526, 542, 576, 597, 613, 632, 697, 706, 778, 792]}, "(0, ζ, 0)": {"ζ = 0": [0, 0, 0, 243, 288, 302, 313, 320, 346, 362, 369, 389, 401, 418, 426, 442, 465, 481, 494, 509, 536, 542, 576, 593, 623, 683, 689, 705, 730, 781], "ζ = 1/4*": [121, 128, 186, 232, 246, 282, 303, 314, 343, 355, 364, 372, 395, 416, 440, 450, 460, 478, 485, 521, 531, 559, 585, 596, 623, 668, 681, 705, 743, 779], "ζ = 1/2": [170, 202, 226, 247, 260, 278, 295, 305, 319, 332, 347, 358, 391, 420, 424, 441, 466, 476, 484, 530, 541, 573, 576, 602, 644, 653, 694, 701, 736, 770]}, "(0, 0, ζ)": {"ζ = 0": [0, 0, 0, 241, 289, 296, 318, 332, 343, 359, 370, 383, 408, 418, 434, 440, 471, 478, 507, 513, 531, 541, 573, 590, 618, 683, 687, 702, 728, 789], "ζ = 1/4*": [99, 101, 178, 234, 259, 266, 308, 329, 342, 368, 385, 397, 410, 422, 438, 447, 456, 472, 503, 518, 530, 546, 561, 598, 622, 674, 683, 694, 745, 794], "ζ = 1/2": [166, 167, 200, 206, 257, 267, 311, 330, 334, 369, 383, 396, 419, 429, 432, 443, 463, 477, 489, 508, 535, 542, 559, 616, 638, 657, 662, 696, 757, 798]}}, "density_of_states": {"bin_width_cm-1": 50, "percent_of_modes": [0, 0, 2, 4, 8, 8, 10, 10, 10, 11, 8, 7, 7, 5, 6, 3, 1]}, "mean_frequency_cm-1": 448, "mean_frequency_by_element_cm-1": {"Mg": 346, "Al": 405, "V": 340, "O": 497}, "debye_temperature_of_the_mean_frequency_K": 859, "widest_gap_cm-1": 0, "zero_point_energy_meV_per_atom": 83.3, "vibrational_free_energy_meV_per_atom": {"50 K": 83, "100 K": 83, "200 K": 79, "298 K": 69, "600 K": 6, "1000 K": -131}, "vibrational_entropy_J_per_K_mol_atoms": {"50 K": 0.2, "100 K": 1.5, "200 K": 6.8, "298 K": 12.6, "600 K": 26.6, "1000 K": 38.6}, "isochoric_heat_capacity_J_per_K_mol_atoms": {"50 K": 0.6, "100 K": 3.9, "200 K": 11.9, "298 K": 17.0, "600 K": 22.4, "1000 K": 24.0}, "isochoric_specific_heat_at_298_K_J_per_g_K": 0.755, "mean_on_site_force_constant_N_per_m": {"Mg": 194, "Al": 298, "V": 437, "O": 259}, "rms_displacement_along_one_axis_at_298_K_Å": {"Mg": 0.067, "Al": 0.06, "V": 0.055, "O": 0.064}, "rms_displacement_along_one_axis_at_0_K_Å": {"Mg": 0.048, "Al": 0.043, "V": 0.036, "O": 0.05}, "rms_displacement_by_axis_at_298_K_Å": {"Mg": {"a": 0.064, "b": 0.065, "c": 0.07}, "Al": {"a": 0.058, "b": 0.06, "c": 0.06}, "V": {"a": 0.055, "b": 0.054, "c": 0.055}, "O": {"a": 0.062, "b": 0.063, "c": 0.065}}}, "structure": {"cell": {"a": 4.846, "b": 4.913, "c": 5.226, "alpha": 62.06, "beta": 89.72, "gamma": 60.77}, "sites": [["Mg", "1a", 0, 0, 0], ["Al", "1a", 0.2964, 0.4177, 0.8691], ["Al", "1a", 0.7873, 0.4323, 0.3655], ["V", "1a", 0.4945, 0.0099, 0.4767], ["O", "1a", 0.0834, 0.5019, 0.1658], ["O", "1a", 0.2113, 0.9071, 0.6589], ["O", "1a", 0.4263, 0.9114, 0.1669], ["O", "1a", 0.5815, 0.2409, 0.6605], ["O", "1a", 0.6723, 0.2536, 0.1719], ["O", "1a", 0.9081, 0.5393, 0.6516]], "relaxed_in": "r²SCAN+U (U = 1 eV on V)", "starting_structure": "a calculated one from the Alexandria database"}, "ground_state": {"method": "r²SCAN+U", "program": "dft", "energy_above_hull_meV_per_atom": 57, "magnetic_order": "ferromagnetic"}, "notes_on_the_results": {"notes": ["The zone's boundary is listed only where a wave doubles the cell. The softest mode there has 40% of its kinetic energy on V, 29% on O and 26% on Al. V moves furthest.", "The spectrum has no gap wider than 6 cm⁻¹.", "The forces are those of its calculated ferromagnetic order at 0 K."]}, "run_times": {"this_property": ["r²SCAN+U single point, 280 runs (spin-polarised): from 10 s (10 atoms, 384 k-points) to 80 s (20 atoms, 192 k-points) on 16 vCPUs, summing to 3.0 h.", "PBEsol+U single point, 4 runs (10 atoms, spin-polarised): from 5 s (60 k-points, light settings) to 17 s (120 k-points) on 4 vCPUs (Intel Xeon), summing to 38 s.", "PBEsol+U search for the lowest filling of the orbitals, 2 runs (10 atoms, 3×3×3 k-mesh, spin-polarised, light settings): 4 to 20 s each on 4 vCPUs (Intel Xeon).", "PBEsol+U relaxation, 2 runs (10 atoms, spin-polarised): 19 s (448 k-points, 2 steps) and 21 s (120 k-points, 8 steps) on 16 vCPUs (Intel Xeon).", "PBEsol+U single point with band energies, 3 runs (10 atoms, 448 k-points, spin-polarised): from 10 s (bands at 15 k-points) to 17 s (bands at 81 k-points) on 16 vCPUs, summing to 44 s.", "PBEsol+U DFPT permittivity and Born charges with their ground state (10 atoms, 180 k-points, further k-points of its own for the field's response, spin-polarised): 45 s on 16 vCPUs (Intel Xeon).", "phonopy, phonon spectrum and thermal properties from given force constants (10 atoms): 5 s on 4 vCPUs (AMD EPYC).", "phonopy, phonon density of states from given force constants (10 atoms): 3 s on 4 vCPUs (AMD EPYC).", "phonopy, phonon dispersion from given force constants (10 atoms): 1 s on 4 vCPUs (AMD EPYC).", "Together these used 49 vCPU-hours."]}}